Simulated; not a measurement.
{"formula": "ScCuGa", "space_group": "P-6m2", "property": "relaxed structure and formation energy", "method": {"name": "r²SCAN", "program": "dft", "known_error": "On alloys and other crystals with few anions or none in our tests, it missed measured formation enthalpies by 0.05 eV per atom and volumes by 1.5% on average. Its competing phases and elements may have used any of our builds. Put on one zero, their energies agreed within 0.13 meV per atom in nine of ten, but about one magnetic run in fifty ended in another state."}, "notes": ["A learned potential took the relaxation's first steps, and DFT finished it. No distortion of lower symmetry was looked for, except any that an order of spins or orbitals brings, so the crystal may be unstable against one.", "The hull is built from a list of measured and predicted phases of these elements, in the same method. Most of those were relaxed by a learned potential and then loosely by DFT, which in a few left the potential's cell as it was.", "In our tests the cohesive energies of 22 transition metals missed by 0.4 eV per atom on average, and a compound carries its elements' errors in proportion.", "The states at the Fermi level are averaged over about 0.1 eV.", "The formation energy is relative to hcp Sc (ferromagnetic in r²SCAN, unlike the real metal; the moments lower that metal by about 40 meV per Sc atom), fcc Cu and α-Ga."], "structure": {"cell": {"a": 4.217, "c": 3.198}, "sites": [["Sc", "1a", 0, 0, 0], ["Cu", "1d", "1/3", "2/3", 0.5], ["Ga", "1f", "2/3", "1/3", 0.5]], "relaxed_in": "r²SCAN", "before_relaxation": {"source": "a calculated one from the Alexandria database", "space_group": "P-6m2", "cell": {"a": 4.278, "c": 3.176}, "sites": [["Sc", "1a", 0, 0, 0], ["Cu", "1d", "1/3", "2/3", 0.5], ["Ga", "1f", "2/3", "1/3", 0.5]]}}, "values": {"formation_energy_eV_per_atom": -0.543, "energy_above_hull_meV_per_atom": 18, "cohesive_energy_eV_per_atom": 4.13, "band_gap_eV": 0.0, "states_at_fermi_level_per_eV_per_atom": 0.45, "unenhanced_sommerfeld_coefficient_mJ_per_K2_per_mol_of_atoms": 1.05, "density_g_per_cm3": 6.01, "volume_Å3_per_atom": 16.41, "magnetic_order": "none", "dimensions_of_bonding": 3, "is_polar": false, "nearest_neighbours_Å": {"Cu–Ga": 2.43, "Sc–Cu": 2.91}, "neighbours": {"Sc": "6 Cu at 2.91 Å, 6 Ga at 2.91 Å and 2 Sc at 3.20 Å", "Cu": "3 Ga at 2.43 Å and 6 Sc at 2.91 Å", "Ga": "3 Cu at 2.43 Å and 6 Sc at 2.91 Å"}, "shortest_distances_of_other_pairs_Å": {"Cu–Cu": 3.2, "Ga–Ga": 3.2}, "lowest_mixture_of_other_formulas": [{"formula": "Sc3Cu2Ga3", "space_group": "Cmcm", "share_of_atoms": 0.533, "formation_energy_eV_per_atom": -0.574, "structure_is_from": "Alexandria"}, {"formula": "Sc2CuGa3", "space_group": "P3m1", "share_of_atoms": 0.267, "formation_energy_eV_per_atom": -0.629, "structure_is_by_analogy": true}, {"formula": "Sc2Cu7", "space_group": "C2/m", "share_of_atoms": 0.2, "formation_energy_eV_per_atom": -0.219, "structure_is_from": "our own calculations"}], "energy_above_that_mixture_meV_per_atom": -25}, "notes_on_the_results": {"notes": ["The crystal lies 18 meV per atom above another structure of this formula, one from Alexandria in space group Imm2. That structure has a formation energy of −0.561 eV per atom and 16.4 Å³ per atom, and is listed with 18 atoms in its primitive cell. On its own mesh of k-points, that structure's gap is zero in r²SCAN.", "No lower state came from starting with parallel or opposed spins. The first, coarse run had moments, which died in the relaxation."]}, "run_times": {"relaxation_and_ground_state": ["The learned potential PET-MAD, first guess at the structure, which DFT may not use (3 atoms): 12 s on 4 vCPUs (AMD EPYC).", "r²SCAN single point, 11 runs: from 9 s (3 atoms, 252 k-points, spin-polarised) to 61 s (6 atoms, 600 k-points, spin-polarised, light settings) on 4 vCPUs (Intel Xeon), summing to 4.2 min.", "r²SCAN relaxation, 2 runs (3 atoms, 972 k-points, spin-polarised, 5 steps): 42 to 49 s each on 4 vCPUs (Intel Xeon).", "r²SCAN relaxation (3 atoms, 5,376 k-points, 4 steps): 12 s on 16 vCPUs (Intel Xeon).", "r²SCAN single point with band energies (3 atoms, 1,200 k-points, bands at 348 k-points): 25 s on 4 vCPUs (Intel Xeon).", "Together these used 29 vCPU-minutes."]}}